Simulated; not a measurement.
{"formula": "SrPdSb3", "space_group": "Pbcm", "property": "relaxed structure and formation energy", "method": {"name": "r²SCAN+rVV10", "program": "dft"}, "notes": ["A learned potential took the relaxation's first steps, and DFT finished it. No distortion of lower symmetry was looked for, except any that an order of spins or orbitals brings, so the crystal may be unstable against one.", "The values with spin–orbit coupling rest on a further run, with no atom moved. All the others leave it out.", "The hull is built from a list of measured and predicted phases of these elements, in the same method. Most of those were relaxed by a learned potential and then loosely by DFT, which in a few left the potential's cell as it was.", "In our tests the cohesive energies of 22 transition metals missed by 0.4 eV per atom on average, and a compound carries its elements' errors in proportion.", "The states at the Fermi level are averaged over about 0.1 eV.", "A label such as Sb1 counts that element's sites, in the structure's order.", "The formation energy is relative to fcc Sr (ferromagnetic in r²SCAN+rVV10, unlike the real metal; the moments lower that metal by about 8 meV per Sr atom), fcc Pd (ferromagnetic in r²SCAN+rVV10, unlike the real metal; the moments lower that metal by about 10 meV per Pd atom) and rhombohedral Sb.", "Our list of phases has no other structure of this formula, so none was compared."], "structure": {"cell": {"a": 13.947, "b": 6.185, "c": 6.153}, "sites": [["Sr", "4d", 0.1919, 0.0087, 0.25], ["Pd", "4c", 0.4092, 0.25, 0], ["Sb", "4c", 1.0004, 0.25, 0], ["Sb", "4d", 0.2965, 0.522, 0.25], ["Sb", "4d", 0.439, 0.8867, 0.25]], "relaxed_in": "r²SCAN+rVV10", "before_relaxation": {"source": "a calculated one from the Alexandria database", "space_group": "Pbcm", "cell": {"a": 14.046, "b": 6.318, "c": 6.164}, "sites": [["Sr", "4d", 0.1928, 0.0094, 0.25], ["Pd", "4c", 0.4056, 0.25, 0], ["Sb", "4c", 0.9996, 0.25, 0], ["Sb", "4d", 0.2968, 0.5251, 0.25], ["Sb", "4d", 0.4406, 0.888, 0.25]]}}, "values": {"formation_energy_eV_per_atom": -0.622, "energy_above_hull_meV_per_atom": 63, "cohesive_energy_eV_per_atom": 3.58, "band_gap_eV": 0.0, "states_at_fermi_level_per_eV_per_atom": 0.44, "unenhanced_sommerfeld_coefficient_mJ_per_K2_per_mol_of_atoms": 1.04, "density_g_per_cm3": 7.0, "volume_Å3_per_atom": 26.54, "magnetic_order": "none", "formation_energy_with_spin_orbit_eV_per_atom": -0.621, "band_gap_with_spin_orbit_eV": 0.0, "states_at_fermi_level_with_spin_orbit_per_eV_per_atom": 0.44, "dimensions_of_bonding": 3, "is_polar": false, "nearest_neighbours_Å": {"Pd–Sb": 2.75, "Sb–Sb": 3.01, "Sr–Sb": 3.34}, "neighbours": {"Sr": "9 Sb at 3.34 to 3.53 Å and 2 Pd at 3.71 Å", "Pd": "6 Sb (4 at 2.75 and 2 at 2.77 Å), 2 Pd at 3.08 Å and 2 Sr at 3.71 Å", "Sb1": "4 Sb (2 at 3.08 and 2 at 3.09 Å) and 4 Sr (2 at 3.43 and 2 at 3.48 Å)", "Sb2": "2 Pd at 2.77 Å, 1 Sb at 3.01 Å and 4 Sr (1 at 3.34, 2 at 3.41 and 1 at 3.49 Å)", "Sb3": "4 Pd at 2.75 Å, 1 Sb at 3.01 Å and 1 Sr at 3.53 Å [4 more Sb at 3.51 to 3.53 Å]"}, "lowest_mixture_of_other_formulas": [{"formula": "PdSb2", "space_group": "Pa-3", "share_of_atoms": 0.429, "formation_energy_eV_per_atom": -0.353, "structure_is_from": "the Materials Project"}, {"formula": "Sr2Sb3", "space_group": "P2_1/c", "share_of_atoms": 0.429, "formation_energy_eV_per_atom": -0.97, "structure_is_from": "the Materials Project"}, {"formula": "SrPd2Sb2", "space_group": "P4/nmm", "share_of_atoms": 0.143, "formation_energy_eV_per_atom": -0.828, "structure_is_from": "the Materials Project"}], "energy_above_that_mixture_meV_per_atom": 63}, "notes_on_the_results": {"notes": ["No lower state came from starting with parallel or opposed spins."], "on_the_method": {"known_error": "On compounds with a large volume per atom in our tests, it missed measured formation enthalpies by 0.06 eV per atom and volumes by 1.7% on average. Its competing phases and elements may have used any of our builds. Put on one zero, their energies agreed within 0.13 meV per atom in nine of ten, but about one magnetic run in fifty ended in another state."}}, "run_times": {"relaxation_and_ground_state": ["The learned potential PET-MAD, first guess at the structure, which DFT may not use (20 atoms): 9 s on 4 vCPUs (Intel Xeon).", "r²SCAN+rVV10 single point (20 atoms, 18 k-points, spin-polarised): 36 s on 4 vCPUs (Intel Xeon).", "r²SCAN+rVV10 single point, 9 runs: from 14 s (20 atoms, 64 k-points, light settings) to 64 s (40 atoms, 32 k-points, spin-polarised, light settings) on 16 vCPUs (Intel Xeon), summing to 5.4 min.", "r²SCAN+rVV10 relaxation (20 atoms, 72 k-points, 7 steps): 15 s on 16 vCPUs (AMD EPYC).", "r²SCAN+rVV10 single point with band energies (20 atoms, 100 k-points, bands at 102 k-points): 23 s on 16 vCPUs (AMD EPYC).", "r²SCAN+rVV10 single point with density of states (20 atoms, 75 k-points, 600-point k-mesh for the density of states): 14 s on 16 vCPUs (AMD EPYC).", "r²SCAN+rVV10+SOC single point with density of states (20 atoms, 75 k-points, 600-point k-mesh for the density of states): 3.0 min on 16 vCPUs (Intel Xeon).", "Together these used 2.5 vCPU-hours."]}}